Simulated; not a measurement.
{"property": "hyperfine couplings of a paramagnetic defect, as ESR and ENDOR would see them", "host": "hafnon, HfSiO₄", "formula": "HfSiO4", "defect": "N on a site of O next to N on a site of O", "symbol": "N_O–N_O", "charge": 1, "spin_S": "1/2", "method": "Every coupling is calculated by DFT, and not measured, in the plane-wave PAW program VASP 6.6.1 (a patched build), with the tensors as in Szász, Hornos, Marsman and Gali (Phys. Rev. B 88, 075202). Each is under its method's name: the screened hybrid HSE06; DD-PBE0, an unscreened hybrid with a share of 1/ε∞ = 0.269 of exact exchange (with ε∞ from r²SCAN in our DFT code); the meta-GGA r²SCAN; or the GGA PBEsol. With less exact exchange a trapped carrier tends to spread further. The cell has 180 sites, on r²SCAN's lattice from our DFT code, with the Γ point alone, a cutoff of 400 eV and the PAW files Hf_sv, N, O and Si_GW. The starting structure and the spin came from an earlier search over sites, shapes and spins, in r²SCAN and HSE06 in our DFT code. HSE06 relaxed it at that spin, aiming at forces under 0.05 eV/Å. Each method was then made self-consistent at that one structure and spin, from HSE06's orbitals. The contact term includes VASP's perturbative term for the core's polarisation at N and O, which VASP finds with a GGA's potential in every method. It leaves out the frozen core's polarisation at Hf and Si. No quadrupole coupling is given for Hf, as the field gradient there depends too much on the PAW file or on spin–orbit coupling. The calculation is scalar-relativistic, with no spin–orbit coupling, and so has no g shift and no orbital term. It has no vibrations either. Nuclear spins, moments and abundances are from EasySpin's table, after Stone (IAEA INDC(NDS)-0658 and 0650).", "lab_check": "For nuclei other than transition-metal guests' own, the method passed its check against 73 measured couplings of 45 centres: HSE06's median error in a coupling's size was 7%, with 65 within 30%. DD-PBE0's was 7%, r²SCAN's 10% and PBEsol's 19%. HSE06's median error in 16 measured quadrupole couplings' sizes was 8%, and 58 of 71 centres had the point group of their source's model. Signs weren't checked, and many of the measured values were read from abstracts or from others' tables. Another 8 measured centres have no finished calculation.", "known_error": "In tests in HSE06 on a few centres, the largest coupling of the atom with the most spin changed by up to 7% in a cell twice as large (5 centres, in SiC, AlN, Si₃N₄ and HfO₂), by up to 3% with a higher cutoff and finer grids (9 centres), and by under 1% when relaxed further (10). In the first two of those tests, weaker couplings changed by up to 11% and 6%. All of those were at the Γ point. For five more centres in smaller cells of InGaZnO₄, In₂O₃ and ZnO, three of them at a mean-value point, the higher cutoff and finer grids changed none by over 4%. In narrower gaps the spin reaches further, and the errors are larger: for Se⁺ in Si, in PBEsol, 512 sites on a mesh changed the nearest Si's coupling by about 20%, and a weaker one by over a factor of two. Each PAW file was tested on a few small radicals or free ions, against all-electron X2C in PySCF in the same functional, with the coupling's operator by our own code. Each isotope below has VASP's error in a for the worst test with s-like spin, and for the worst with pure p or d spin, whose a comes from polarisation alone, where there was such a test. Those errors are percentages of the all-electron HSE06 value, and a positive one lies on the side away from zero. With p or d spin, much of r²SCAN's and PBEsol's difference from HSE06 in a is this error in the core's treatment, so b and the atoms' spins compare the functionals more fairly. The field gradients weren't tested in that way. Quadrupole couplings of B, Zn, Ga, Ge and In may be somewhat off. Searching 61 defects again, with three times the random moves, found a lower state at 7 of their 183 stable charges (4%).", "definitions": "Couplings are for H = S·A·I, with the state's whole spin S, and include the sign of the isotope's magnetic moment. The isotropic part a is the contact term. The axial part b is half of the dipolar principal value of largest size, so an axial tensor has a + 2b along its axis and a − b across it. At g = 2, 28.0 MHz splits a line by 1 mT. Vzz is the electric field gradient's principal value of largest size, and η is |Vxx − Vyy|/|Vzz|. In the methods other than HSE06, b and Vzz are from the principal values whose axes lie nearest to HSE06's. An atom's spin is the net spin, in electrons, of all the space that is nearer to it than to any other atom, so a vacancy's is shared among its neighbours. The parts by angular momentum are those within its PAW sphere, which misses much of a diffuse orbital and can take in some of a neighbour's. Places are in Å from the defect's middle. They and the axes are in the Cartesian frame of the primitive cell below. A small v is a vacancy.", "notes": ["The search met a lower state, at this charge or another, in which the host had rearranged further or another defect had formed. That state wasn't taken as a start."], "structure_in_HSE06": {"in_words": "One N lies 0.92 Å from a 3-fold site of O, with 1 N at 1.37 Å, 1 Si at 1.78 Å and 1 Hf at 2.14 Å. One N lies 0.62 Å from a 3-fold site of O, with 1 N at 1.37 Å, 1 Si at 1.76 Å and 2 Hf at 2.25 to 2.39 Å. Those two atoms are 1.37 Å apart.", "atoms_as_element_x_y_z_spin": ["N 0.27 -0.52 -0.36 0.61", "N -0.27 0.52 0.36 0.23", "Si 0.87 0.98 1.62 0.03", "Si 0.65 -2.15 0.24 0.01", "Hf 0.78 1.23 -1.50 0.01", "Hf -2.57 1.05 0.06 0.03", "O 2.06 1.17 0.54 0.03", "O -1.34 1.14 -1.83 0.00", "O -0.51 -2.37 1.31 0.01", "O 0.88 -0.18 2.74 0.00", "O 0.72 -3.13 -1.04 0.01", "O 1.94 -2.18 1.20 0.01", "O -2.56 -1.01 -0.32 0.00", "O -2.54 -0.16 1.99 0.01"]}, "spin_on_all_atoms_by_element": {"HSE06": {"Hf": 0.04, "N": 0.84, "O": 0.09, "Si": 0.04}, "DD-PBE0": {"Hf": 0.03, "N": 0.84, "O": 0.09, "Si": 0.04}, "r²SCAN": {"Hf": 0.04, "N": 0.83, "O": 0.1, "Si": 0.03}, "PBEsol": {"Hf": 0.04, "N": 0.78, "O": 0.14, "Si": 0.04}}, "isotopes": {"¹⁴N": {"I": "1", "γ/2π_MHz/T": 3.078, "Q_barn": 0.02044, "natural_abundance_percent": 99.632, "tests_on_radicals": {"with s-like spin": {"all_electron_a_in_HSE06_MHz": 127, "VASP's_error_percent": {"HSE06": 2, "r²SCAN": 13, "PBEsol": 5}}, "with pure p spin": {"all_electron_a_in_HSE06_MHz": 26.2, "VASP's_error_percent": {"HSE06": 6, "r²SCAN": 67, "PBEsol": 22}}, "VASP's_error_in_b_in_HSE06_percent": 3}}, "²⁹Si": {"I": "1/2", "γ/2π_MHz/T": -8.465, "natural_abundance_percent": 4.6832, "tests_on_radicals": {"with s-like spin": {"all_electron_a_in_HSE06_MHz": -416, "VASP's_error_percent": {"HSE06": 1, "r²SCAN": -5, "PBEsol": 2}}, "with pure p spin": {"all_electron_a_in_HSE06_MHz": -145, "VASP's_error_percent": {"HSE06": 3, "r²SCAN": -15, "PBEsol": 8}}, "VASP's_error_in_b_in_HSE06_percent": -1}}, "¹⁷⁷Hf": {"I": "7/2", "γ/2π_MHz/T": 1.728, "Q_barn": 3.37, "natural_abundance_percent": 18.6, "tests_on_radicals": {"with pure d spin": "none", "with s-like spin": {"all_electron_a_in_HSE06_MHz": 511, "VASP's_error_percent": {"HSE06": 10, "r²SCAN": 10, "PBEsol": 12}}, "VASP's_error_in_b_in_HSE06_percent": -7}}, "¹⁷O": {"I": "5/2", "γ/2π_MHz/T": -5.774, "Q_barn": -0.0256, "natural_abundance_percent": 0.038, "tests_on_radicals": {"with s-like spin": {"all_electron_a_in_HSE06_MHz": -275, "VASP's_error_percent": {"HSE06": 3, "r²SCAN": 15, "PBEsol": 6}}, "with pure p spin": {"all_electron_a_in_HSE06_MHz": -58.8, "VASP's_error_percent": {"HSE06": 5, "r²SCAN": 69, "PBEsol": 19}}, "VASP's_error_in_b_in_HSE06_percent": 2}}}, "about_the_shells": "No symmetry was imposed on the runs. The approximate point group has those of the crystal's operations that keep the nearby atoms within 0.07 Å (0.2 Å in a flexible network, if its bonds match), and the main spins and their couplings within 15%, in HSE06 or on a mesh if one was run. Spins and tensors are averaged over it, since the supercell and its k-point often have less symmetry than the defect. Where they split like nuclei by more than that, the group found is too low. A shell is the nuclei of one element that lie about as far from the defect's middle and whose principal values match within about 5% of the largest, by symmetry or by chance. Its values are their mean, and its place, neighbours and axis are those of one of them. Only the defect's own atoms, those with the most spin and the most strongly coupled are given, and none that lies nearly as close to the defect's image in the next cell. The values are for one frozen structure, whose spin can be gathered on fewer atoms than ESR finds. A real centre that hops or tunnels between like distortions shows their average, and one on another of the host's sites may differ.", "approximate_point_group": "C1", "shells": [{"nucleus": "¹⁴N", "count": 1, "role": "the defect's own and the one with the most spin in HSE06", "place_Å": "0.27 -0.52 -0.36", "neighbours": "1 N at 1.37 Å, 1 Si at 1.78 Å and 1 Hf at 2.14 Å", "spin_on_each_atom": {"HSE06": 0.607, "DD-PBE0": 0.613, "r²SCAN": 0.599, "PBEsol": 0.529}, "spin_in_its_sphere_in_HSE06": {"s": 0.017, "p": 0.4}, "isotropic_a_MHz": {"HSE06": 28.3, "DD-PBE0": 28.9, "r²SCAN": 44.9, "PBEsol": 16.8}, "core's_part_of_a_in_HSE06_MHz": -30.9, "axial_b_MHz": {"HSE06": 31.2, "DD-PBE0": 31.5, "r²SCAN": 31.5, "PBEsol": 26.7}, "principal_values_in_HSE06_MHz": [90.8, -3.39, -2.45], "axis_of_b_in_HSE06": "0.91 0.30 0.27", "quadrupole_coupling_eQVzz/h_MHz": {"HSE06": -4.24, "DD-PBE0": -4.27, "r²SCAN": -4.26, "PBEsol": -3.84}, "η_in_HSE06": 0.4}, {"nucleus": "¹⁴N", "count": 1, "role": "the defect's own", "place_Å": "-0.27 0.52 0.36", "from_the_nearest_atom_with_the_most_spin_Å": 1.37, "neighbours": "1 N at 1.37 Å, 1 Si at 1.76 Å and 2 Hf at 2.25 to 2.39 Å", "spin_on_each_atom": {"HSE06": 0.234, "DD-PBE0": 0.232, "r²SCAN": 0.228, "PBEsol": 0.252}, "spin_in_its_sphere_in_HSE06": {"s": 0.007, "p": 0.145}, "isotropic_a_MHz": {"HSE06": 11.5, "DD-PBE0": 11.5, "r²SCAN": 17.7, "PBEsol": 10.4}, "core's_part_of_a_in_HSE06_MHz": -11.5, "axial_b_MHz": {"HSE06": 12.5, "DD-PBE0": 12.5, "r²SCAN": 12.2, "PBEsol": 12.7}, "principal_values_in_HSE06_MHz": [36.5, -1.31, -0.73], "axis_of_b_in_HSE06": "0.96 0.28 0.02", "quadrupole_coupling_eQVzz/h_MHz": {"HSE06": 4.31, "DD-PBE0": 4.34, "r²SCAN": 4.44, "PBEsol": 3.92}, "η_in_HSE06": 0.83}, {"nucleus": "²⁹Si", "count": 1, "place_Å": "0.87 0.98 1.62", "from_the_nearest_atom_with_the_most_spin_Å": 2.56, "neighbours": "3 O at 1.62 Å and 1 N at 1.76 Å", "spin_on_each_atom": {"HSE06": 0.026, "DD-PBE0": 0.026, "r²SCAN": 0.026, "PBEsol": 0.025}, "spin_in_its_sphere_in_HSE06": {"s": 0.007, "p": 0.016, "d": 0.006}, "isotropic_a_MHz": {"HSE06": -62.3, "DD-PBE0": -62.7, "r²SCAN": -65.0, "PBEsol": -57.6}, "axial_b_MHz": {"HSE06": -6.65, "DD-PBE0": -6.68, "r²SCAN": -6.58, "PBEsol": -6.18}, "principal_values_in_HSE06_MHz": [-75.6, -56.0, -55.2], "axis_of_b_in_HSE06": "0.65 0.16 0.74"}, {"nucleus": "¹⁷⁷Hf", "count": 1, "place_Å": "-2.57 1.05 0.06", "from_the_nearest_atom_with_the_most_spin_Å": 3.27, "neighbours": "7 O at 2.09 to 2.28 Å and 1 N at 2.39 Å", "spin_on_each_atom": {"HSE06": 0.028, "DD-PBE0": 0.027, "r²SCAN": 0.028, "PBEsol": 0.031}, "spin_in_its_sphere_in_HSE06": {"s": 0.001, "p": 0.003, "d": 0.019}, "isotropic_a_MHz": {"HSE06": 42.6, "DD-PBE0": 42.7, "r²SCAN": 42.3, "PBEsol": 42.6}, "axial_b_MHz": {"HSE06": 5.19, "DD-PBE0": 5.17, "r²SCAN": 5.04, "PBEsol": 5.67}, "principal_values_in_HSE06_MHz": [53.0, 37.6, 37.2], "axis_of_b_in_HSE06": "0.97 -0.18 0.14"}, {"nucleus": "²⁹Si", "count": 1, "place_Å": "0.65 -2.15 0.24", "from_the_nearest_atom_with_the_most_spin_Å": 1.78, "neighbours": "3 O at 1.60 to 1.61 Å and 1 N at 1.78 Å", "spin_on_each_atom": {"HSE06": 0.01, "DD-PBE0": 0.01, "r²SCAN": 0.007, "PBEsol": 0.012}, "spin_in_its_sphere_in_HSE06": {"s": -0.003, "p": -0.004, "d": 0.005}, "isotropic_a_MHz": {"HSE06": 22.0, "DD-PBE0": 22.4, "r²SCAN": 23.3, "PBEsol": 17.3}, "axial_b_MHz": {"HSE06": -0.69, "DD-PBE0": -0.69, "r²SCAN": -0.65, "PBEsol": -0.82}, "principal_values_in_HSE06_MHz": [22.8, 22.6, 20.6], "axis_of_b_in_HSE06": "0.91 -0.15 0.38"}, {"nucleus": "¹⁷⁷Hf", "count": 1, "place_Å": "0.78 1.23 -1.50", "from_the_nearest_atom_with_the_most_spin_Å": 2.14, "neighbours": "6 O at 2.04 to 2.40 Å and 2 N at 2.14 to 2.25 Å", "spin_on_each_atom": {"HSE06": 0.007, "DD-PBE0": 0.007, "r²SCAN": 0.006, "PBEsol": 0.013}, "spin_in_its_sphere_in_HSE06": {"d": 0.005}, "isotropic_a_MHz": {"HSE06": -13.3, "DD-PBE0": -13.5, "r²SCAN": -13.4, "PBEsol": -10.3}, "axial_b_MHz": {"HSE06": 2.4, "DD-PBE0": 2.39, "r²SCAN": 2.29, "PBEsol": 2.78}, "principal_values_in_HSE06_MHz": [-15.9, -15.5, -8.5], "axis_of_b_in_HSE06": "-0.70 0.71 0.00"}, {"nucleus": "¹⁷O", "count": 1, "place_Å": "2.06 1.17 0.54", "from_the_nearest_atom_with_the_most_spin_Å": 2.62, "neighbours": "1 Si at 1.62 Å and 2 Hf at 2.07 to 2.40 Å", "spin_on_each_atom": {"HSE06": 0.028, "DD-PBE0": 0.028, "r²SCAN": 0.032, "PBEsol": 0.039}, "spin_in_its_sphere_in_HSE06": {"p": 0.022}, "isotropic_a_MHz": {"HSE06": 1.16, "DD-PBE0": 1.3, "r²SCAN": -1.69, "PBEsol": 0.39}, "core's_part_of_a_in_HSE06_MHz": 3.83, "axial_b_MHz": {"HSE06": -5.06, "DD-PBE0": -4.98, "r²SCAN": -5.5, "PBEsol": -6.22}, "principal_values_in_HSE06_MHz": [-8.96, 6.28, 6.16], "axis_of_b_in_HSE06": "-0.61 0.75 0.26", "quadrupole_coupling_eQVzz/h_MHz": {"HSE06": -3.1, "DD-PBE0": -3.11, "r²SCAN": -2.93, "PBEsol": -2.8}, "η_in_HSE06": 0.88}, {"nucleus": "¹⁷O", "count": 1, "place_Å": "1.94 -2.18 1.20", "from_the_nearest_atom_with_the_most_spin_Å": 2.83, "neighbours": "1 Si at 1.61 Å and 2 Hf at 2.13 to 2.30 Å", "spin_on_each_atom": {"HSE06": 0.014, "DD-PBE0": 0.014, "r²SCAN": 0.018, "PBEsol": 0.018}, "spin_in_its_sphere_in_HSE06": {"p": 0.012}, "isotropic_a_MHz": {"HSE06": -3.24, "DD-PBE0": -3.25, "r²SCAN": -4.11, "PBEsol": -2.71}, "core's_part_of_a_in_HSE06_MHz": 2.02, "axial_b_MHz": {"HSE06": -2.7, "DD-PBE0": -2.66, "r²SCAN": -3.29, "PBEsol": -3.16}, "principal_values_in_HSE06_MHz": [-8.63, -0.59, -0.48], "axis_of_b_in_HSE06": "-0.26 0.84 -0.48", "quadrupole_coupling_eQVzz/h_MHz": {"HSE06": -2.86, "DD-PBE0": -2.87, "r²SCAN": -2.65, "PBEsol": -2.5}, "η_in_HSE06": 0.9}], "agreement_between_methods": {"about": "Each is against HSE06. The overlap is 1 − Σ|s − s′|/Σ(|s| + |s′|) over all atoms, and is 1 where their spins are the same. The counts and the mean are over the shells above that have a principal value of 5 MHz or more in HSE06, and the mean is of the changes' sizes, in the principal value whose axis lies nearest to that of HSE06's largest. DD-PBE0 has nearly HSE06's share of exact exchange in this host, so their agreement is little test.", "DD-PBE0": {"overlap_of_the_atoms'_spins": 0.99, "shells_with_the_same_sign_of_a": "8 of 8", "same_strongest_shell": true, "mean_change_in_the_largest_principal_value_percent": 1}, "r²SCAN": {"overlap_of_the_atoms'_spins": 0.98, "shells_with_the_same_sign_of_a": "7 of 8", "same_strongest_shell": true, "mean_change_in_the_largest_principal_value_percent": 14}, "PBEsol": {"overlap_of_the_atoms'_spins": 0.92, "shells_with_the_same_sign_of_a": "8 of 8", "same_strongest_shell": true, "mean_change_in_the_largest_principal_value_percent": 14}}, "host_crystal": {"space_group": "I4_1/amd", "primitive_cell_Å": ["3.2906 3.2906 2.9854", "-3.2906 -3.2906 2.9854", "3.2906 -3.2906 -2.9854"], "supercell_matrix": [[3, 1, 1], [-1, 0, 2], [-2, -3, -2]], "nearest_image_Å": 13.7}, "run_times": ["a rough start in PBEsol or PBEsol+U, an HSE06 relaxation, and the couplings in HSE06 and then in the three other methods, in VASP (180 atoms): 14,541 s on 16 vCPUs (AMD EPYC)."]}